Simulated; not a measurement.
{"formula": "BiSbTe3", "space_group": "R3m", "property": "vacancy", "of": {"defect": "Sb vacancy", "charge": 0}, "method": {"name": "r²SCAN+rVV10 supercell, relaxed in a fixed cell", "program": "dft", "known_error": "In 25 pure metals the vacancy's energy was 0.3 eV from the measured one on average and up to 1.1 eV off, and five vacancies other than O's in compounds with a gap were 0.2 to 1.1 eV too low; no alloy or metallic compound was checked, and of magnetic compounds only two oxides, whose O vacancies were 0.3 and 0.9 eV too high."}, "notes": ["It is in a supercell of 60 atoms that repeats every 13.0 Å.", "In the compound the chemical potential of Sb is at most its element's, and wherever it is lower, the vacancy costs less by as much.", "A hybrid might put the form with bonded anions lowest, since a functional without exact exchange favours holes that are spread out. HSE with 34.5% exact exchange and spin–orbit coupling puts the Te–Te pair of CdTe's Cd vacancy 0.52 eV under the tetrahedral form (Kavanagh et al., arXiv:2103.00984).", "This functional tends to spread holes that may really be localised, with a distortion and a deep level, and no starting structure was made to localise a single one.", "Only the neutral defect was calculated, though in a crystal with a gap a charged one may cost less.", "The values leave out spin–orbit coupling.", "The remaining notes are on the crystal's structure and ground state.", "Without spin–orbit coupling, the gap in r²SCAN+rVV10 of a compound of Pb, Bi or Po can be far wider than the real one, as it is in PbTe and Bi₂Te₃.", "With spin–orbit coupling a gap in r²SCAN+rVV10 is usually too narrow, so it needn't be nearer the real one than the gap without."], "caution": "Some of these results are doubtful; see the notes after them.", "structure": {"cell": {"a": 4.338, "c": 31.251}, "sites": [["Bi", "3a", 0, 0, 0], ["Sb", "3a", 0, 0, 0.2046], ["Te", "3a", 0, 0, 0.3893], ["Te", "3a", 0, 0, 0.6006], ["Te", "3a", 0, 0, 0.8181]], "relaxed_in": "r²SCAN+rVV10", "starting_structure": "a calculated one from the Materials Project"}, "values": {"formation_energy_with_its_atom_put_in_its_element_eV": 1.13, "the_same_with_no_atom_moved_eV": 1.72, "element_as": "rhombohedral Sb (space group R-3m)", "change_of_net_moment_muB": null}, "ground_state": {"method": "r²SCAN+rVV10", "program": "dft", "energy_above_hull_meV_per_atom": 2, "magnetic_order": "none"}, "notes_on_the_results": {"notes": ["The energy with no atom moved is rough, since it adds the gain by relaxing as found on the relaxation's coarser k-points.", "Relaxing moves the nearest atoms: 6 Te by 0.03 Å inwards on average.", "It has no moment in this cell, where both spins share an odd number of electrons equally, though a lone vacancy would have at least one unpaired. The crystal's gap in r²SCAN+rVV10 is 0.49 eV, and the vacancy leaves 3.0 holes in the valence band or near it. Electrons or holes crowd the band of so small a cell, and an estimate of that, 0.77 eV, has been taken off the energy. Even so, the vacancy's energy can lie 0.5 eV from a lone one's.", "The final run's finer k-points raised the vacancy's energy by 0.13 eV, which is included. A learned potential (PET-OMat) gave DFT its first guess, and found no other low minimum by pushing the atoms around this vacancy. Three further starting structures for DFT had a new bond between two of the vacancy's anions. Those gave no clearly lower form. Also relaxed: the same site from a starting structure with bonded anions, 0.74 eV higher (its largest move is Te's 0.90 Å and its shortest new contact is Te–Te at 2.79 Å)."]}, "run_times": {"this_property": ["The learned potential PET-OMat, relaxations of a supercell with a vacancy (59 atoms, 1 defect position): 27 s on 16 vCPUs (Intel Xeon).", "r²SCAN+rVV10 relaxation in a fixed cell, 5 runs (6 k-points): from 50 s (59 atoms, 6 steps) to 2.0 min (59 atoms, 8 steps) on 16 vCPUs (AMD EPYC), summing to 7.0 min.", "r²SCAN+rVV10 single point, 7 runs (59 atoms, 6 k-points, spin-polarised): 61 s to 1.7 min each on 16 vCPUs (AMD EPYC), summing to 9.6 min.", "r²SCAN+rVV10 single point (59 atoms, 6 k-points, spin-polarised): 6 s on one H100 GPU.", "r²SCAN+rVV10 single point, 4 runs: from 10 s (5 atoms, 72 k-points) to 3.3 min (59 atoms, 3×3×3 k-mesh) on 4 vCPUs, summing to 5.2 min.", "Together these used 4.9 vCPU-hours and 6 s of an H100.", "Its runs, timed or not, include those on the perfect crystal, but not any shared ones behind its element's energy."]}}